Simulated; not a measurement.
{"material": "Al₃Sc(111) on B-ended VB₂(0001) (aluminium diboride structure)", "family": "metal films on borides", "design": {"metal": "Al3Sc(111)", "substrate": "VB2(0001):B"}, "interface": "Al₃Sc(111) on B-ended VB₂(0001) (aluminium diboride structure)", "metal_structure": "L1₂", "model": "A clean film on a clean face, at 0 K. It is strained to a common cell with at least six of its atoms to a layer, and never to a smaller one or a multiple of that, even where the two lattices match, so it usually meets the face at many different sites. The work of adhesion is the work to part them, or twice the metal's surface energy if that is less. The contact angle follows from it by the Young–Dupré equation.", "method": "r²SCAN+rVV10 with PAW at 450 eV, in the DFT code. The learned potential PET-MAD searched for the face's reconstruction and the film's placing, and DFT relaxed the lowest that it found, with the ceramic's lower half held and the film's outer layers rigid. There is no dipole correction. Each material's crystal and surface energy, and an insulator's band edges, were calculated once beforehand, and aren't among this design's timed runs.", "check_against_measurements": {"summary": "The work of adhesion was compared with published wetting, mostly read at second hand (Samsonov 1973, Passerone 2006 and 2007, and others). Nearly all is of liquid drops, whose works were divided by 0.78, the median ratio of the liquids' measured tensions to the calculated surface energies. On 18 pairs, changes were 1.21 J/m² off, against 1.36 for predicting none. All 18 were calculated to wet fully, though 13 were measured at over 90°, perhaps on oxidised faces. Each value is then twice the metal's surface energy, whatever the substrate. With one disputed pair, Cu on TiB₂, the method is no better than predicting no change. The height is unchecked. Those pairs are all on TiB₂, ZrB₂ and HfB₂, so the other borides are unchecked, as are films of Sb, Bi and compounds.", "properties": {"work of adhesion": {"bar": "missed, with an error in a change of 1.21 J/m² where at most 0.45 was allowed, and 55% of signs right where 80% were needed", "least_change_taken_as_resolved": "1.3 J/m²"}}}, "warnings": ["The film is perfectly ordered, and none of its elements is let gather at a face. Its contact angle is only formal.", "To fit the cell, the film is strained by over 7% in one direction, far more than a thick film would hold. The work to part is that strained film's, while the metal's surface energy, which sets the contact angle and caps the work of adhesion, is the unstrained one."], "caution": "Some of these results are doubtful; see the notes after them.", "work_of_adhesion_J_per_m2": 3.0, "work_to_part_J_per_m2": 3.28, "work_to_part_before_sides_relax_J_per_m2": 3.95, "work_to_part_by_PET_MAD_J_per_m2": 3.01, "contact_angle_degrees": 0, "metal_surface_energy_J_per_m2": 1.5, "ceramic_surface_energy_mean_of_both_faces_J_per_m2": 3.79, "first_layer_above_highest_ceramic_atom_angstrom": 1.83, "first_layer_to_nearest_ceramic_atom": {"Al–B": {"least_angstrom": 2.19, "mean_angstrom": 2.26}, "Al–V": {"least_angstrom": 3.25, "mean_angstrom": 3.65}, "Sc–B": {"least_angstrom": 2.35, "mean_angstrom": 2.37}, "Sc–V": {"least_angstrom": 3.32, "mean_angstrom": 3.33}}, "in_the_top_angstrom_of_a_cell_of_the_bare_face": "2 B", "area_angstrom2": 115.6, "film_principal_strains": [0.0788, -0.0704], "angle_as_laid_between_film_shortest_in_plane_bond_and_face_shortest_repeat_degrees": 12.2, "k_mesh": [3, 3, 1], "crystals": ["Al₃Sc is indexed in Pm-3m, with a = 4.079 Å, as DFT relaxed it. It started from the Materials Project's entry mp-2121, which PET-MAD relaxed first."], "structure_relaxed_by_PET_MAD": {"cell_angstrom": [[7.459, 7.751, 0.0], [-7.459, 7.751, 0.0], [0.0, 0.0, 27.427]], "elements": ["B", "B", "B", "B", "B", "B", "B", "B", "B", "B", "B", "B", "B", "B", "B", "B", "B", "B", "B", "B", "B", "B", "B", "B", "B", "B", "B", "B", "B", "B", "V", "V", "V", "V", "V", "V", "V", "V", "V", "V", "V", "V", "V", "V", "V", "B", "B", "B", "B", "B", "B", "B", "B", "B", "B", "B", "B", "B", "B", "B", "B", "B", "B", "B", "B", "B", "B", "B", "B", "B", "B", "B", "B", "B", "B", "V", "V", "V", "V", "V", "V", "V", "V", "V", "V", "V", "V", "V", "V", "V", "B", "B", "B", "B", "B", "B", "B", "B", "B", "B", "B", "B", "B", "B", "B", "B", "B", "B", "B", "B", "B", "B", "B", "B", "B", "B", "B", "B", "B", "B", "V", "V", "V", "V", "V", "V", "V", "V", "V", "V", "V", "V", "V", "V", "V", "Al", "Al", "Al", "Al", "Al", "Al", "Al", "Al", "Al", "Al", "Al", "Al", "Sc", "Sc", "Sc", "Sc", "Al", "Al", "Al", "Al", "Al", "Al", "Al", "Al", "Al", "Al", "Al", "Al", "Sc", "Sc", "Sc", "Sc", "Al", "Al", "Al", "Al", "Al", "Al", "Al", "Al", "Al", "Al", "Al", "Al", "Sc", "Sc", "Sc", "Sc", "Al", "Al", "Al", "Al", "Al", "Al", "Al", "Al", "Al", "Al", "Al", "Al", "Sc", "Sc", "Sc", "Sc"], "positions_angstrom": [[-4.456, 6.044, 12.927], [-2.961, 8.615, 12.846], [-1.516, 11.229, 12.912], [-2.962, 3.447, 12.956], [-1.453, 6.05, 12.904], [-0.002, 8.642, 12.929], [1.488, 11.246, 12.985], [5.948, 8.593, 12.927], [0.028, 3.412, 12.938], [1.478, 6.016, 12.95], [2.94, 8.609, 12.974], [0.008, 13.799, 12.931], [-5.951, 8.57, 12.911], [3.002, 3.416, 12.913], [4.454, 6.007, 12.896], [-2.954, 6.915, 12.924], [-1.506, 9.495, 12.966], [-0.008, 12.097, 12.922], [-1.448, 4.312, 12.969], [0.017, 6.915, 12.95], [1.467, 9.511, 12.947], [3.003, 12.085, 12.952], [0.009, 1.677, 12.944], [1.493, 4.284, 12.954], [2.951, 6.879, 12.897], [4.458, 9.48, 12.95], [-5.956, 6.871, 12.905], [-4.447, 9.434, 12.905], [-2.998, 12.048, 12.79], [5.963, 6.882, 12.938], [-4.465, 7.756, 11.311], [-2.982, 10.33, 11.302], [-1.496, 12.916, 11.305], [-2.975, 5.168, 11.371], [-1.492, 7.761, 11.322], [-0.004, 10.352, 11.367], [1.492, 12.929, 11.356], [-1.488, 2.581, 11.384], [0.013, 5.166, 11.373], [1.485, 7.757, 11.368], [2.977, 10.346, 11.397], [7.457, 7.738, 11.358], [1.496, 2.575, 11.357], [2.977, 5.166, 11.307], [4.467, 7.752, 11.364], [-4.472, 6.026, 9.868], [-2.981, 8.61, 9.844], [-1.489, 11.199, 9.854], [-2.982, 3.446, 9.887], [-1.487, 6.026, 9.873], [0.003, 8.618, 9.87], [1.492, 11.198, 9.882], [5.963, 8.615, 9.878], [-0.0, 3.442, 9.88], [1.487, 6.031, 9.866], [2.982, 8.619, 9.884], [0.0, 13.782, 9.861], [-5.97, 8.612, 9.867], [2.979, 3.442, 9.856], [4.47, 6.035, 9.858], [-2.979, 6.884, 9.861], [-1.486, 9.478, 9.86], [0.003, 12.059, 9.865], [-1.489, 4.304, 9.883], [0.002, 6.891, 9.869], [1.491, 9.479, 9.883], [2.986, 12.057, 9.882], [-0.002, 1.721, 9.878], [1.488, 4.303, 9.869], [2.978, 6.897, 9.867], [4.473, 9.476, 9.887], [-5.966, 6.888, 9.861], [-4.477, 9.472, 9.854], [-2.986, 12.06, 9.843], [5.963, 6.894, 9.869], [-4.475, 7.751, 8.37], [-2.983, 10.335, 8.37], [-1.492, 12.919, 8.37], [-2.983, 5.167, 8.37], [-1.492, 7.751, 8.37], [-0.0, 10.335, 8.37], [1.492, 12.919, 8.37], [-1.492, 2.584, 8.37], [-0.0, 5.167, 8.37], [1.492, 7.751, 8.37], [2.983, 10.335, 8.37], [0.0, 0.0, 8.37], [1.492, 2.584, 8.37], [2.983, 5.167, 8.37], [4.475, 7.751, 8.37], [-4.477, 6.029, 6.822], [-2.985, 8.613, 6.822], [-1.493, 11.197, 6.822], [-2.985, 3.446, 6.822], [-1.493, 6.029, 6.822], [-0.002, 8.613, 6.822], [1.49, 11.197, 6.822], [5.965, 8.613, 6.822], [-0.002, 3.446, 6.822], [1.49, 6.029, 6.822], [2.982, 8.613, 6.822], [-0.002, 13.78, 6.822], [-5.968, 8.613, 6.822], [2.982, 3.446, 6.822], [4.474, 6.029, 6.822], [-2.985, 6.891, 6.821], [-1.493, 9.474, 6.821], [-0.001, 12.058, 6.821], [-1.493, 4.307, 6.821], [-0.001, 6.891, 6.821], [1.49, 9.474, 6.821], [2.982, 12.058, 6.821], [-0.001, 1.723, 6.821], [1.49, 4.307, 6.821], [2.982, 6.891, 6.821], [4.474, 9.474, 6.821], [-5.968, 6.891, 6.821], [-4.476, 9.474, 6.821], [-2.985, 12.058, 6.821], [5.965, 6.891, 6.821], [-4.477, 7.752, 5.5], [-2.985, 10.336, 5.5], [-1.494, 12.919, 5.5], [-2.985, 5.168, 5.5], [-1.494, 7.752, 5.5], [-0.002, 10.336, 5.5], [1.49, 12.919, 5.5], [-1.494, 2.584, 5.5], [-0.002, 5.168, 5.5], [1.49, 7.752, 5.5], [2.981, 10.336, 5.5], [7.457, 7.752, 5.5], [1.49, 2.584, 5.5], [2.981, 5.168, 5.5], [4.473, 7.752, 5.5], [0.731, 21.842, 15.028], [-0.752, 16.55, 14.971], [-2.972, 25.823, 14.646], [-5.256, 19.715, 15.03], [3.026, 20.507, 14.52], [-6.746, 22.071, 14.999], [-1.373, 23.417, 14.61], [-3.049, 18.098, 15.06], [-0.538, 19.353, 15.008], [-1.628, 12.935, 14.535], [-4.313, 23.227, 14.595], [-5.455, 16.759, 15.024], [-3.145, 15.349, 14.706], [1.675, 17.895, 14.717], [-7.617, 18.267, 14.741], [-2.812, 20.846, 14.728], [-4.079, 16.766, 17.264], [1.457, 18.935, 17.266], [-7.838, 20.593, 17.087], [-2.395, 22.659, 17.106], [-2.106, 14.894, 17.239], [-4.168, 24.671, 17.069], [-6.073, 18.59, 17.259], [-0.523, 20.778, 17.221], [-4.932, 14.09, 17.112], [0.677, 16.044, 17.182], [-8.889, 17.766, 17.224], [-3.289, 19.711, 17.287], [-1.341, 17.847, 17.295], [-3.196, 12.031, 17.058], [-5.11, 21.663, 17.204], [-7.04, 15.819, 17.227], [-3.486, 13.626, 19.572], [-5.35, 23.314, 19.572], [-7.215, 17.501, 19.572], [-1.621, 19.439, 19.572], [-5.35, 15.563, 19.572], [0.244, 17.501, 19.572], [-9.08, 19.439, 19.572], [-3.486, 21.377, 19.572], [-2.553, 16.532, 19.572], [3.04, 18.47, 19.572], [-6.283, 20.408, 19.572], [-0.689, 22.346, 19.572], [1.176, 20.408, 19.572], [-0.689, 14.594, 19.572], [-2.553, 24.283, 19.572], [-4.418, 18.47, 19.572], [0.865, 22.023, 21.927], [-1.0, 16.209, 21.927], [-2.864, 25.898, 21.927], [-4.729, 20.085, 21.927], [2.73, 20.085, 21.927], [-6.593, 22.023, 21.927], [-1.0, 23.96, 21.927], [-2.864, 18.147, 21.927], [-0.067, 19.116, 21.927], [-1.932, 13.303, 21.927], [-3.796, 22.992, 21.927], [-5.661, 17.178, 21.927], [-3.796, 15.24, 21.927], [1.797, 17.178, 21.927], [-7.526, 19.116, 21.927], [-1.932, 21.054, 21.927]]}, "structure_relaxed_by_DFT": {"cell_angstrom": [[7.459, 7.751, 0.0], [-7.459, 7.751, 0.0], [0.0, 0.0, 27.427]], "elements": ["B", "B", "B", "B", "B", "B", "B", "B", "B", "B", "B", "B", "B", "B", "B", "B", "B", "B", "B", "B", "B", "B", "B", "B", "B", "B", "B", "B", "B", "B", "V", "V", "V", "V", "V", "V", "V", "V", "V", "V", "V", "V", "V", "V", "V", "B", "B", "B", "B", "B", "B", "B", "B", "B", "B", "B", "B", "B", "B", "B", "B", "B", "B", "B", "B", "B", "B", "B", "B", "B", "B", "B", "B", "B", "B", "V", "V", "V", "V", "V", "V", "V", "V", "V", "V", "V", "V", "V", "V", "V", "B", "B", "B", "B", "B", "B", "B", "B", "B", "B", "B", "B", "B", "B", "B", "B", "B", "B", "B", "B", "B", "B", "B", "B", "B", "B", "B", "B", "B", "B", "V", "V", "V", "V", "V", "V", "V", "V", "V", "V", "V", "V", "V", "V", "V", "Al", "Al", "Al", "Al", "Al", "Al", "Al", "Al", "Al", "Al", "Al", "Al", "Sc", "Sc", "Sc", "Sc", "Al", "Al", "Al", "Al", "Al", "Al", "Al", "Al", "Al", "Al", "Al", "Al", "Sc", "Sc", "Sc", "Sc", "Al", "Al", "Al", "Al", "Al", "Al", "Al", "Al", "Al", "Al", "Al", "Al", "Sc", "Sc", "Sc", "Sc", "Al", "Al", "Al", "Al", "Al", "Al", "Al", "Al", "Al", "Al", "Al", "Al", "Sc", "Sc", "Sc", "Sc"], "positions_angstrom": [[-4.453, 6.054, 12.899], [-2.961, 8.616, 12.781], [-1.523, 11.233, 12.898], [-2.962, 3.439, 12.952], [-1.456, 6.057, 12.881], [-0.01, 8.642, 12.898], [1.491, 11.259, 12.982], [5.956, 8.585, 12.915], [0.028, 3.412, 12.922], [1.483, 6.005, 12.921], [2.934, 8.606, 12.978], [0.002, 13.801, 12.896], [-5.945, 8.564, 12.883], [3.004, 3.412, 12.922], [4.447, 5.997, 12.894], [-2.957, 6.92, 12.908], [-1.511, 9.493, 12.961], [-0.018, 12.098, 12.884], [-1.437, 4.313, 12.974], [0.018, 6.911, 12.941], [1.468, 9.507, 12.942], [2.997, 12.094, 12.947], [0.007, 1.664, 12.941], [1.508, 4.273, 12.933], [2.952, 6.867, 12.872], [4.459, 9.483, 12.94], [-5.956, 6.869, 12.852], [-4.443, 9.428, 12.889], [-3.002, 12.047, 12.744], [5.951, 6.869, 12.915], [-4.47, 7.754, 11.31], [-2.987, 10.328, 11.308], [-1.497, 12.912, 11.303], [-2.972, 5.166, 11.397], [-1.49, 7.756, 11.328], [0.001, 10.356, 11.396], [1.485, 12.924, 11.352], [-1.486, 2.581, 11.395], [0.008, 5.166, 11.383], [1.483, 7.758, 11.375], [2.971, 10.345, 11.417], [7.457, 7.735, 11.36], [1.49, 2.568, 11.383], [2.967, 5.168, 11.308], [4.462, 7.752, 11.396], [-4.471, 6.022, 9.861], [-2.98, 8.608, 9.841], [-1.491, 11.198, 9.848], [-2.982, 3.444, 9.882], [-1.487, 6.024, 9.862], [0.004, 8.618, 9.864], [1.494, 11.196, 9.871], [5.959, 8.615, 9.872], [-0.001, 3.44, 9.873], [1.486, 6.031, 9.86], [2.982, 8.618, 9.879], [-0.0, 13.781, 9.853], [-5.972, 8.611, 9.856], [2.978, 3.441, 9.852], [4.468, 6.035, 9.854], [-2.979, 6.883, 9.857], [-1.487, 9.476, 9.856], [0.003, 12.057, 9.853], [-1.49, 4.303, 9.876], [0.002, 6.89, 9.866], [1.492, 9.478, 9.877], [2.988, 12.054, 9.877], [-0.004, 1.721, 9.867], [1.486, 4.301, 9.862], [2.977, 6.897, 9.858], [4.471, 9.477, 9.881], [-5.967, 6.887, 9.853], [-4.477, 9.469, 9.846], [-2.987, 12.06, 9.838], [5.961, 6.895, 9.859], [-4.475, 7.751, 8.37], [-2.983, 10.335, 8.37], [-1.492, 12.919, 8.37], [-2.983, 5.167, 8.37], [-1.492, 7.751, 8.37], [0.0, 10.335, 8.37], [1.492, 12.919, 8.37], [-1.492, 2.584, 8.37], [0.0, 5.167, 8.37], [1.492, 7.751, 8.37], [2.983, 10.335, 8.37], [0.0, 0.0, 8.37], [1.492, 2.584, 8.37], [2.983, 5.167, 8.37], [4.475, 7.751, 8.37], [-4.477, 6.029, 6.822], [-2.985, 8.613, 6.822], [-1.493, 11.197, 6.822], [-2.985, 3.446, 6.822], [-1.493, 6.029, 6.822], [-0.002, 8.613, 6.822], [1.49, 11.197, 6.822], [5.965, 8.613, 6.822], [-0.002, 3.446, 6.822], [1.49, 6.029, 6.822], [2.982, 8.613, 6.822], [-0.002, 13.78, 6.822], [-5.968, 8.613, 6.822], [2.982, 3.446, 6.822], [4.474, 6.029, 6.822], [-2.985, 6.891, 6.821], [-1.493, 9.474, 6.821], [-0.001, 12.058, 6.821], [-1.493, 4.307, 6.821], [-0.001, 6.891, 6.821], [1.49, 9.474, 6.821], [2.982, 12.058, 6.821], [-0.001, 1.723, 6.821], [1.49, 4.307, 6.821], [2.982, 6.891, 6.821], [4.474, 9.474, 6.821], [-5.968, 6.891, 6.821], [-4.476, 9.474, 6.821], [-2.985, 12.058, 6.821], [5.965, 6.891, 6.821], [-4.477, 7.752, 5.5], [-2.985, 10.336, 5.5], [-1.494, 12.919, 5.5], [-2.985, 5.168, 5.5], [-1.494, 7.752, 5.5], [-0.002, 10.336, 5.5], [1.49, 12.919, 5.5], [-1.494, 2.584, 5.5], [-0.002, 5.168, 5.5], [1.49, 7.752, 5.5], [2.981, 10.336, 5.5], [7.457, 7.752, 5.5], [1.49, 2.584, 5.5], [2.981, 5.168, 5.5], [4.473, 7.752, 5.5], [0.786, 21.84, 15.032], [-0.756, 16.533, 14.965], [-2.957, 25.839, 14.68], [-5.242, 19.731, 15.045], [3.04, 20.471, 14.554], [-6.66, 22.089, 14.971], [-1.301, 23.43, 14.659], [-3.035, 18.085, 15.042], [-0.507, 19.349, 15.008], [-1.622, 12.942, 14.55], [-4.208, 23.248, 14.659], [-5.483, 16.767, 15.04], [-3.176, 15.326, 14.709], [1.689, 17.842, 14.716], [-7.613, 18.294, 14.714], [-2.791, 20.86, 14.721], [-4.065, 16.757, 17.284], [1.468, 18.924, 17.267], [-7.808, 20.608, 17.095], [-2.394, 22.674, 17.125], [-2.1, 14.909, 17.24], [-4.141, 24.703, 17.112], [-6.082, 18.572, 17.27], [-0.536, 20.77, 17.239], [-4.912, 14.071, 17.129], [0.691, 16.046, 17.188], [-8.854, 17.753, 17.222], [-3.284, 19.698, 17.277], [-1.328, 17.844, 17.268], [-3.153, 12.048, 17.074], [-5.092, 21.662, 17.221], [-6.999, 15.804, 17.232], [-3.479, 13.626, 19.576], [-5.344, 23.315, 19.576], [-7.208, 17.501, 19.576], [-1.614, 19.439, 19.576], [-5.344, 15.563, 19.576], [0.25, 17.501, 19.576], [-9.073, 19.439, 19.576], [-3.479, 21.377, 19.576], [-2.547, 16.532, 19.576], [3.047, 18.47, 19.576], [-6.276, 20.408, 19.576], [-0.682, 22.346, 19.576], [1.182, 20.408, 19.576], [-0.682, 14.594, 19.576], [-2.547, 24.284, 19.576], [-4.411, 18.47, 19.576], [0.872, 22.023, 21.931], [-0.993, 16.209, 21.931], [-2.858, 25.898, 21.931], [-4.722, 20.085, 21.931], [2.736, 20.085, 21.931], [-6.587, 22.023, 21.931], [-0.993, 23.96, 21.931], [-2.858, 18.147, 21.931], [-0.061, 19.116, 21.931], [-1.925, 13.303, 21.931], [-3.79, 22.992, 21.931], [-5.654, 17.178, 21.931], [-3.79, 15.24, 21.931], [1.804, 17.178, 21.931], [-7.519, 19.116, 21.931], [-1.925, 21.054, 21.931]]}, "work_of_adhesion_is_capped": "The calculated work to part is larger than the metal's own work of cohesion, so the work of adhesion is the latter. The work to part is the interface's, and a margin of under about 0.1 J/m² doesn't settle which would break first.", "notes_on_the_results": {"warnings": ["The first layer's atoms have moved sideways against one another by 0.5 Å in rms, so that layer has turned or rearranged under the rest of the film, and the results are for that structure. In PET-MAD this placing takes 3.01 J/m² to part, against a median of 3.01 for all 16."]}, "run_times": ["search of a film's placings with PET-MAD (199 atoms): 172 s on 16 vCPUs (AMD EPYC).", "r²SCAN+rVV10 relaxation of a slab, 5 runs (64 to 199 atoms): 38 to 942 s each on 16 vCPUs (AMD EPYC, Intel Xeon)."]}